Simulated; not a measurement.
{"formula": "Ba3Pt2Ga4", "space_group": "C2/m", "property": "Bader charges", "method": {"name": "r²SCAN, with Bader's analysis of the density", "program": "our DFT code", "known_error": "In our tests on over 100 crystals, our DFT code's and VASP's mean charges of an element differed by 0.01 e in the median, and by about 0.3 e at most, in perchlorates, where our DFT code's match a calculation with all the electrons."}, "notes": ["Sites are numbered by element in the order of the structure's list, and are given only where an element's atoms differ by 0.05 e or more.", "A Bader charge is not an oxidation state: in a salt it's usually smaller, and in an alloy it also counts how the atoms share the space.", "Our own script averages the atoms' charges, and gives any maximum of the density on a bond between two like atoms of a non-metal or metalloid to those atoms.", "Electrons between the atoms, as in an electride, count as an atom's unless the density has a maximum there.", "The values leave out spin–orbit coupling."], "structure": {"cell": {"a": 12.246, "b": 4.346, "c": 9.471, "beta": 108.84}, "sites": [["Ba", "2a", 0, 0, 0], ["Ba", "4i", 0.402, 0, 0.3174], ["Pt", "4i", 0.3187, 0, 0.696], ["Ga", "4i", 0.1594, 0, 0.4261], ["Ga", "4i", 0.2685, 0, 0.9376]], "relaxed_in": "r²SCAN", "starting_structure": "a calculated one from the Alexandria database"}, "values": {"mean_charges_e": {"Ba": 1.2, "Pt": -1.4, "Ga": -0.2}, "charges_of_unlike_sites_e": {"Ba1": 1.23, "Ba2": 1.18, "Ga1": 0.07, "Ga2": -0.47}, "mean_basin_volumes_Å3": {"Ba": 28.2, "Pt": 30.3, "Ga": 23.3}}, "ground_state": {"method": "r²SCAN", "program": "our DFT code", "energy_above_hull_meV_per_atom": 75, "magnetic_order": "none"}, "run_times": {"this_property": ["Our DFT code, r²SCAN single point with Bader charges (9 atoms, 400 k-points): 15 s on 16 vCPUs (AMD EPYC)."]}}